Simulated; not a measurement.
{"formula": "Zn2SnSe4", "space_group": "I-42m", "property": "Raman spectrum", "method": {"name": "harmonic modes at Γ, from force constants by displacements in r²SCAN+rVV10, and Born charges and Raman tensors by perturbation theory in r²SCAN, with Placzek's formula for a powder's areas at 532 nm and 300 K, off resonance", "program": "The DFT code, with our own scripts for the modes, their symmetries and their areas", "known_error": "In our tests on 40 insulators, half of 110 measured Raman lines were met within 1.4%, and nine in ten within 7%; the line of largest area was the one that is measured strongest in 8 of 10 crystals (whose spectra we took from memory), and no efficiency was set against a measured one."}, "notes": ["Strongest means of largest area. Widths aren't calculated, and a narrow line may stand taller.", "Only a few kinds of bond are examined in naming a mode's motion, so it may also stretch others.", "Stability away from Γ wasn't calculated.", "The values leave out spin–orbit coupling.", "The remaining notes are on the crystal's structure and ground state.", "The gap in r²SCAN+rVV10 is typically 20 to 30% too narrow, by our tests.", "With spin–orbit coupling a gap in r²SCAN+rVV10 is usually too narrow, so it needn't be nearer the real one than the gap without."], "caution": "Some of these results are doubtful; see the notes after them.", "values": {"lines_allowed_by_symmetry": 12, "strongest_line_cm-1": 199, "strongest_line_percent_of_area": 41, "strongest_line_efficiency_1e-9_per_cm_per_sr": 5700, "total_efficiency_1e-9_per_cm_per_sr": 14000, "lines": [{"frequency_cm-1": 73, "symmetry": "E", "area_percent_of_strongest": "<1", "kinetic_energy_and_motion": "Se 54%, Zn 31%"}, {"frequency_cm-1": 85, "symmetry": "B1", "area_percent_of_strongest": 1, "kinetic_energy_and_motion": "Zn 68%, Se 32%"}, {"frequency_cm-1": 88, "symmetry": "E", "area_percent_of_strongest": 15, "kinetic_energy_and_motion": "Se 48%, Zn 35%, Sn 18%"}, {"frequency_cm-1": 114, "symmetry": "B2", "area_percent_of_strongest": 17, "kinetic_energy_and_motion": "Se 60%, Sn 39%"}, {"frequency_cm-1": 139, "symmetry": "A1", "area_percent_of_strongest": 80, "kinetic_energy_and_motion": "Se 100%"}, {"frequency_cm-1": 194, "symmetry": "E", "area_percent_of_strongest": 11, "kinetic_energy_and_motion": "Zn 62%, Se 37%; stretches Zn–Se"}, {"frequency_cm-1": 199, "symmetry": "A1", "area_percent_of_strongest": 100, "kinetic_energy_and_motion": "Se 100%; stretches Sn–Se"}, {"frequency_cm-1": 203, "symmetry": "B2", "area_percent_of_strongest": 2, "kinetic_energy_and_motion": "Zn 75%, Se 24%; stretches Zn–Se"}, {"frequency_cm-1": 203, "symmetry": "E", "area_percent_of_strongest": 2, "kinetic_energy_and_motion": "Se 50%, Zn 48%; stretches Zn–Se"}, {"frequency_cm-1": 222, "symmetry": "B1", "area_percent_of_strongest": 3, "kinetic_energy_and_motion": "Se 68%, Zn 32%; stretches Zn–Se"}, {"frequency_cm-1": 223, "symmetry": "B2", "area_percent_of_strongest": 7, "kinetic_energy_and_motion": "Se 61%, Sn 38%; stretches Sn–Se"}, {"frequency_cm-1": 236, "symmetry": "E", "area_percent_of_strongest": 4, "kinetic_energy_and_motion": "Se 55%, Sn 44%; stretches Sn–Se"}], "optical_modes_by_where_symmetry_allows_them": {"Raman": "2A1 + 2B1", "Raman and infrared": "3B2 + 5E", "neither Raman nor infrared": "A2"}, "mean_electronic_permittivity": 7.13}, "structure": {"cell": {"a": 5.627, "c": 11.143}, "sites": [["Zn", "4d", 0, 0.5, 0.25], ["Sn", "2a", 0, 0, 0], ["Se", "8i", 0.229, 0.229, 0.378]], "relaxed_in": "r²SCAN+rVV10", "starting_structure": "a calculated one, made by putting other elements into a structure from the Materials Project or the Crystallography Open Database and relaxing it with the learned potential PET-OMat"}, "ground_state": {"method": "r²SCAN+rVV10", "program": "dft", "energy_above_hull_meV_per_atom": 25, "magnetic_order": "none"}, "notes_on_the_results": {"notes": ["The line at 139 cm⁻¹ is 80% as strong as the strongest, so a small error could make them change places.", "In the vibration at 199 cm⁻¹, with the largest move of an atom taken as 0.1 Å, the first-order changes of length include +0.04 Å for Zn–Se (2.45 Å long) and −0.09 Å for Sn–Se (2.55 Å long).", "With a least direct gap of only 1.43 eV in r²SCAN+rVV10, the Raman strengths are rough, and in our test a gap of 1.2 eV gave ZnO the wrong strongest line. They grow fast as a gap narrows, so any error in the gap shows in them, and a laser of 2.33 eV that is near the real gap, or above it, gives other strengths, by resonance.", "Polar modes are given at their transverse frequencies, with only the Raman area that is scattered within about 15 cm⁻¹ of those. Their longitudinal and oblique waves scatter at other frequencies, up to 250 cm⁻¹, and are left out of the lines, the total and the shares."]}, "run_times": {"this_property": ["r²SCAN+rVV10 finite-difference Γ-point phonons with their ground state (7 atoms, 147 k-points): 63 s on 16 vCPUs (Intel Xeon).", "r²SCAN DFPT permittivity and Born charges with their ground state (7 atoms, 147 k-points, further k-points of its own for the field's response): 22 s on 16 vCPUs (AMD EPYC).", "r²SCAN DFPT Raman tensors and χ⁽²⁾ with their ground state (7 atoms, 4×4×4 k-mesh, 7×7×7 k-mesh for the density and further k-points of its own for the field's response): 6.6 min on 16 vCPUs (Intel Xeon).", "Together these used 2.1 vCPU-hours."]}}